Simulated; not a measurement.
{"formula": "ZnSe", "space_group": "F-43m", "property": "point defect", "of": {"defect": "Ru on Zn's site"}, "method": {"name": "r²SCAN supercell at one k-point, searched from several starting structures in PBEsol, corrected for its size, and set against HSE06's band edges, with the energies of the states that are stable or nearly so from a larger supercell of 128 atoms", "program": "VASP 6.6.1, with our DFT code for the band edges and the permittivity, and pydefect 0.10.1 for the correction", "known_error": "Twenty-nine levels of Ti to Cu, nearly all in tetrahedral semiconductors, were 0.2 eV from measured ones on average, but both in gaps of over 3.5 eV were 0.8 too high; formation energies were 0.5 eV off for Schottky and Frenkel pairs, nearly all in halides, and a like calculation of neutral oxygen vacancies was 0.8 eV off; those tests had no larger supercell and no 4d or 5d guest."}, "notes": ["Where Ru has a partly filled d or f shell, its levels are less sure, since r²SCAN misplaces such a shell.", "The remaining notes are on the crystal's structure and ground state.", "The gap in r²SCAN is typically 20 to 30% too narrow, by our tests."], "caution": "Some of these results are doubtful; see the notes after them.", "structure": {"cell": {"a": 5.666}, "sites": [["Zn", "4a", 0, 0, 0], ["Se", "4c", 0.25, 0.25, 0.25]], "relaxed_in": "r²SCAN", "starting_structure": "a measured one from the Crystallography Open Database"}, "values": {"host_band_gap_eV": 2.42, "stable_charges": [2, 1, 0, -1], "transition_levels": [{"charges": "+2/+1", "above_valence_band_eV": 0.48, "below_conduction_band_eV": 1.93}, {"charges": "+1/0", "above_valence_band_eV": 1.11, "below_conduction_band_eV": 1.3}, {"charges": "0/-1", "above_valence_band_eV": 1.73, "below_conduction_band_eV": 0.68}], "formation_energy_with_fermi_level_at_valence_band_top_eV": {"+2": 0.88, "+1": 1.37, "0": 2.48, "-1": 4.21}, "formation_energy_with_fermi_level_in_mid_gap_eV": 2.48, "growth_for_these_energies": {"favours_the_defect": "most", "chemical_potentials_from_elements_at_0_K_eV": {"Ru": 0.0, "Zn": -0.92}, "in_equilibrium_with": ["elemental Ru", "solid RuSe₂ from the Materials Project"]}, "unpaired_electrons": {"+2": 0, "+1": 1, "0": 2, "-1": 3}, "capture_of_a_carrier": {"charge_before": 1, "captures": "electron", "zero_phonon_line_eV": 1.3, "relaxation_energy_eV": 0.29, "mean_phonon_energy_meV": 21, "huang_rhys_factor": 13.9, "classical_barrier_to_nonradiative_capture_eV": 0.87, "emission_peak_if_radiative_eV": 1.01, "emission_width_at_300_K_eV": 0.3}}, "ground_state": {"method": "r²SCAN", "program": "our DFT code", "energy_above_hull_meV_per_atom": 0, "magnetic_order": "none"}, "notes_on_the_results": {"notes": ["Charges from +2 to −4 were calculated, in a supercell of 54 atoms whose images lie 12.0 Å apart. There, at one mean-value k-point, away from Γ, VASP relaxed 28 defect structures with PBEsol, and then, with r²SCAN, the best at each charge that the defect held. A relaxation stops, often at its first step in the second functional, once it is predicted to gain under 4 meV more in the first or 8 meV in the second, and that gain is counted. One that runs out of steps may have up to 50 meV left. The size correction (after Kumagai and Oba) uses a static permittivity of 9.5.", "Aligned by the mean electrostatic potential, HSE06's valence-band top lies 0.33 eV below r²SCAN's, and its conduction-band bottom 0.22 eV above r²SCAN's, whose gap is 1.86 eV with the supercell's settings. Unless it is said below, a deep level stays put while those edges move, so its depth changes by that edge's shift.", "With r²SCAN, VASP also relaxed the states that are stable or nearly so in a larger supercell, of 128 atoms whose images lie 16.0 Å apart, and corrected them likewise. That changed their energies by −0.01 eV at +2, +0.08 eV at +1, +0.08 eV at 0 and −0.02 eV at −1. The results include those changes, while the structures, the relaxation that follows a capture and any other state's energy are the first cell's. Counting from the valence-band top, the first cell alone gave (+2/+1) at 0.40 eV; (+1/0) at 1.11 eV; (0/−1) at 1.84 eV. A still larger cell might move (0/−1) by up to as much again, either way.", "At a charge of 0, with two unpaired electrons and 87% of the atoms' spin on one Ru, it has 4 Se at 2.45 to 2.52 Å, where Zn had 4 Se at 2.45 Å. At a charge of −1, with three unpaired electrons and 89% of the atoms' spin on one Ru, it has 4 Se at 2.52 Å, where Zn had 4 Se at 2.45 Å. At a charge of +1, with one unpaired electron and 84% of the atoms' spin on one Ru, it has 4 Se at 2.42 to 2.45 Å, where Zn had 4 Se at 2.45 Å. At a charge of +2, it has 4 Se at 2.39 Å, where Zn had 4 Se at 2.45 Å.", "At a charge of +1 the defect can capture an electron from the conduction-band bottom, which frees 1.30 eV. The atoms then move, by 3.2 amu^½ Å in mass-weighted distance, and give 0.29 eV to phonons, so the emission peaks at 1.01 eV. Of that relaxation, 0.09 eV is the correction for the cell's size, mostly for the ions' polarisation beyond it. The motion and its forces are only those within the cell. By the forces that set off that motion, the phonons' mean energy is 21 meV, and so the Huang–Rhys factor is 14. That makes the band 0.19 eV wide at half its height in the cold, and 0.30 eV at 300 K. The two states' parabolas cross 0.87 eV up, which is the classical barrier to capture without light. Any error in HSE06's gap passes into these energies. Stiff modes rule the phonons' mean energy, so the Huang–Rhys factor is a lower bound. This isn't the light of a transition within Ru's own d or f shells, which wasn't calculated. In our tests in GaN, this method's emission peaks were 0.15 to 0.9 eV too low.", "With the Fermi level at the valence-band top, the formation energy is 7.68 eV at a charge of −2, 10.55 eV at −3 and 14.51 eV at −4. By these runs those charges are never stable, and in a larger cell the defect may not keep them.", "Each charge's spin was chosen at a k-point that splits degenerate levels, and in PBEsol unless another came close there, so a higher one may be the true one. An electron that might trap itself beside it wasn't sought. Only the nearest neighbours are listed, so longer bonds may be left out. HSE06 often makes so wide a gap too narrow, by a few tenths of an eV or, in the widest, by over 2 eV, so levels may lie further from one edge or both than is given, and one just inside the true gap may be missed. The edges' error also passes into the formation energies of charged states, and of those with a shallow or localised carrier.", "The functionals r²SCAN, HSE06 and DD-RSH-CAM agree that this defect can turn positive (a donor level) or negative (an acceptor level), and that it is stable at a charge of +2, +1, 0 and −1. A level counts here however deep it is, and needn't dope the crystal. Of the levels that can be compared, (0/−1) differs most: r²SCAN, HSE06 and DD-RSH-CAM put it 71%, 71% and 61% of the way up their gaps, and differ by 10% of the gap. These results aren't independent: each hybrid starts from r²SCAN's structures and spins and tries no other charge, and r²SCAN takes HSE06's band edges.", "Across a series of dopants on Zn's site in this crystal, r²SCAN, HSE06 and DD-RSH-CAM mostly agree on the trend of the levels that all three give as values. Among 9 dopants, 42 pairs of those levels have the same charges and lie at least 5% of the gap apart in some functional, and all three put 40 of these pairs in the same order. That leaves out any level that one of them doesn't settle, on which they may agree less. On whether a dopant can turn positive, negative, both or neither anywhere in the gap, they agree for 8 of the 11 whose stable charges all three give."]}, "run_times": {"this_property": ["Our DFT code, r²SCAN single point (2 atoms, 6×6×6 k-mesh): 4 s on 4 vCPUs (Intel Xeon).", "Our DFT code, HSE06 single point (2 atoms, 6×6×6 k-mesh): 4 s on 16 vCPUs (Intel Xeon).", "Our DFT code, r²SCAN single point with band energies (2 atoms, 7×7×7 k-mesh, bands at 4 k-points): 4 s on 4 vCPUs (Intel Xeon).", "Our DFT code, r²SCAN DFPT Γ-point phonons, permittivity and Born charges with their ground state (2 atoms, 7×7×7 k-mesh, 10×10×10 k-mesh for the density and further k-points of its own for the field's response): 21 s on 4 vCPUs (Intel Xeon).", "pydefect, finite-size charge corrections, 34 runs: 1 to 3 s each on 4 vCPUs, summing to 72 s.", "Its runs, timed or not, include those on the perfect crystal, and any on an element, but not those behind its hull of competing phases."]}}